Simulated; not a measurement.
{"formula": "GaAs", "space_group": "F-43m", "property": "a dopant's or impurity's charge states, levels and formation energy", "of": {"defect": "Sn on Ga's site"}, "series": ["Guests on Ga's site in GaAs (F-43m)", "Sn on Ga's site in different crystals"], "results": {"r²SCAN": {"method": {"name": "r²SCAN supercell at one k-point, searched from several starting structures in PBEsol, corrected for its size, and set against HSE06's band edges, with the energies of the states that are stable or nearly so from a larger supercell of 128 atoms at four k-points", "program": "VASP 6.6.1 for the supercells and the alignment of the band edges, and our DFT code for the host's permittivities, gap in HSE06 and competing phases, with our own scripts for the search, the relaxations and the size correction", "known_error": "As it's run here, 16 levels of single donors were 0.12 eV from measured ones on average, or 39% of their mean depth. It gave no value for 4 more, which may be the harder ones. The tests of the method as it's run here weren't blind: the calculation, and our rules for which values count, were refined after results on those cases had been seen, though nothing was fitted to them. With earlier builds and no larger supercell, a blind test missed our pass mark on 20 donors, whose depths were 0.15 eV from measured ones on average (75% of the mean depth). Formation energies were checked only for 8 interstitial 3d metals in Si, and were 0.43 eV (16%) from measured ones on average, and mostly too low.", "formation_energies": "They are VASP's, all shifted by under 0.01 eV, which is our DFT code's difference from it on single points at a charge of +1, each with its own elements. That is because VASP's PAW files here are lighter."}, "values": {"host_band_gap_in_HSE06_eV": 1.36, "stable_charges": [1, 0], "transition_levels": [{"charges": "+1/0", "rests_on": "a hydrogen-like model with r²SCAN's band mass", "above_valence_band_eV": 1.35, "below_conduction_band_eV": 0.01, "kind": "shallow donor"}], "formation_energy_with_fermi_level_at_valence_band_top_eV": {"+1": -0.4, "0": 0.95}, "formation_energy_with_fermi_level_in_mid_gap_eV": 0.27, "growth_for_these_energies": {"favours_the_defect": "most", "chemical_potentials_from_elements_at_0_K_eV": {"Sn": -0.14, "Ga": -0.9}, "in_equilibrium_with": ["solid SnAs (structure by analogy)"]}}, "bader_charges": {"method": "Bader's partition of r²SCAN's density in our DFT code, on VASP's structures and spins, in units of e. They are usually much smaller than formal charges.", "by_the_cell's_charge": {"+1": {"guest": 0.86, "atom_that_it_replaces": 0.77, "nearest_neighbours": [{"element": "As", "count": 4, "mean_charge": -0.73, "in_the_perfect_crystal": -0.77}]}}}, "second_code": {"method": "Our DFT code repeated the stable states in r²SCAN as single points on VASP's structures and spins, with its own PAW files and its own energies of the elements. It then searched each for a lower electronic state, with the spin free and the atoms held. The structures, the band edges, any change in a larger supercell and any hydrogen-like estimate are taken from the first calculation, so those aren't checked.", "formation_energy_from_the_elements_in_mid_gap": {"VASP_eV": 1.03, "dft_eV": 1.03, "difference_as_percent": -0.3}, "search_by_charge": {"+1": "It found no state more than 0.05 eV lower."}}}, "HSE06": {"method": {"name": "HSE06 supercell at one k-point, with the atoms relaxed from where r²SCAN left them after a search in PBEsol, and corrected for its size, with r²SCAN's changes of energy in a larger supercell of 128 atoms at four k-points", "program": "Our DFT code, after the semilocal runs in VASP 6.6.1, with our own scripts for the search, the relaxations and the size correction", "known_error": "As it's run here, 19 levels of single donors were 0.10 eV from measured ones on average, or 32% of their mean depth. It gave no value for 1 more, which may be the harder ones. The tests of the method as it's run here weren't blind: the calculation, and our rules for which values count, were refined after results on those cases had been seen, though nothing was fitted to them. With an earlier build of VASP, no larger supercell and the atoms held, a blind test missed our pass mark on 20 donors, whose depths were 0.13 eV from measured ones on average (59% of the mean depth)."}, "values": {"host_band_gap_eV": 1.36, "stable_charges": [1, 0], "transition_levels": [{"charges": "+1/0", "rests_on": "a hydrogen-like model with r²SCAN's band mass", "above_valence_band_eV": 1.36, "below_conduction_band_eV": 0.0, "kind": "shallow donor"}]}}, "DD-RSH-CAM": {"method": {"name": "DD-RSH-CAM supercell at one k-point, with the atoms relaxed from where r²SCAN left them after a search in PBEsol, and corrected for its size, with r²SCAN's changes of energy in a larger supercell of 128 atoms at four k-points", "program": "Our DFT code, after the semilocal runs in VASP 6.6.1, with our own scripts for the search, the relaxations and the size correction", "known_error": "As it's run here, 20 levels of single donors were 0.15 eV from measured ones on average, or 50% of their mean depth, and mostly too deep. The tests of the method as it's run here weren't blind: the calculation, and our rules for which values count, were refined after results on those cases had been seen, though nothing was fitted to them. With an earlier build of VASP, no larger supercell and the atoms held, a blind test missed our pass mark on 17 donors, whose depths were 0.19 eV from measured ones on average (79% of the mean depth)."}, "values": {"host_band_gap_eV": 1.57, "stable_charges": [1, 0], "transition_levels": [{"charges": "+1/0", "rests_on": "a hydrogen-like model with r²SCAN's band mass", "above_valence_band_eV": 1.57, "below_conduction_band_eV": 0.0, "kind": "shallow donor"}]}}}, "formation_energy_from_the_elements_in_mid_gap": {"about": "The guest comes from its element at 0 K, and any atom that it replaces returns to its own, so no compound limits their chemical potentials. The Fermi level is in the middle of HSE06's gap, and each method has its own lowest charge there. The elements have r²SCAN's structures and magnetic orders in each method, but for weak moments and moves worth under 0.05 eV, and any change that r²SCAN found in a larger supercell is added in each. Unless it's noted otherwise, the r²SCAN and rev-vdW-DF2 values are VASP's, shifted by our DFT code's difference from it on single points in r²SCAN. The HSE06 value comes from the same code and supercells as its levels, with no dispersion forces. The rev-vdW-DF2 value comes from single points in VASP on r²SCAN's structures and spins, at each charge within 0.5 eV of the lowest in r²SCAN. HSE06's and rev-vdW-DF2's formation energies haven't been checked against measurements.", "r²SCAN": {"program": "VASP, shifted towards our DFT code", "charge": 1, "energy_eV": 1.03}, "HSE06": {"program": "our DFT code", "charge": 1, "energy_eV": 1.01, "by_charge_with_fermi_level_at_valence_band_top_eV": {"+1": 0.33}}, "rev-vdW-DF2": {"program": "VASP, shifted towards our DFT code", "charge": 1, "energy_eV": 0.97}, "agreement": {"on_the_sign": "they agree", "spread_eV": 0.06, "spread_as_percent_of_the_mean_size": 6}}, "explaining_quantities": {"about": "These are for the first supercell, and the charges that came out stable, except those whose energy is only an estimate. Each functional relaxes from the last one's structure, and stops once it's predicted to gain under 8 meV more (16 in r²SCAN, after its first step), so distances may be a few hundredths of an Å off its own minimum, or still the last one's. One k-point can split bonds that should be equal, by as much as 6% for a soft centre in a narrow gap, and so a splitting of that size doesn't show a real distortion. A guest's move off its site may be false too. Orbitals are Kohn–Sham ones at the supercell's one k-point, which misses the band edges, and count from that functional's own valence-band top with no correction for the cell's charge, so they aren't transition levels. The nearest atoms needn't all be bonded.", "host_band_edges_on_r²SCAN's_structure_with_the_mean_potentials_aligned": {"r²SCAN": {"valence_band_top_eV": 0.0, "conduction_band_bottom_eV": 0.93}, "HSE06": {"valence_band_top_eV": -0.17, "conduction_band_bottom_eV": 1.19}}, "host_static_permittivity_in_r²SCAN_principal_values": [13.6, 13.6, 13.6], "r²SCAN": {"moments_and_shares": "within VASP's atomic spheres", "nearest_atoms_of_the_replaced_atom_Å": {"As": [2.45, 2.45, 2.45, 2.45]}, "by_charge": {"+1": {"no_atom_moved_in_this_functional": true, "nearest_atoms_Å": {"As": [2.59, 2.59, 2.59, 2.6]}, "guest_off_its_site_Å": 0.04, "largest_move_of_a_host_atom_Å": 0.17, "the_cell's_moment_μB": 0, "highest_filled_orbital": {"eV": -0.18, "percent_on_the_guest": 1}, "lowest_empty_orbital": {"eV": 1.7, "percent_on_the_guest": 15}}}}, "HSE06": {"moments_and_shares": "Hirshfeld's and Voronoi's, in our DFT code", "nearest_atoms_of_the_replaced_atom_Å": {"As": [2.45, 2.45, 2.45, 2.45]}, "by_charge": {"+1": {"nearest_atoms_Å": {"As": [2.58, 2.58, 2.58, 2.59]}, "guest_off_its_site_Å": 0.03, "largest_move_of_a_host_atom_Å": 0.15, "the_cell's_moment_μB": 0, "highest_filled_orbital": {"eV": -0.25, "percent_on_the_guest": 1}, "lowest_empty_orbital": {"eV": 2.14, "percent_on_the_guest": 11}}}}, "DD-RSH-CAM": {"moments_and_shares": "Hirshfeld's and Voronoi's, in our DFT code", "nearest_atoms_of_the_replaced_atom_Å": {"As": [2.45, 2.45, 2.45, 2.45]}, "by_charge": {"+1": {"nearest_atoms_Å": {"As": [2.57, 2.57, 2.57, 2.58]}, "guest_off_its_site_Å": 0.03, "largest_move_of_a_host_atom_Å": 0.15, "the_cell's_moment_μB": 0, "highest_filled_orbital": {"eV": -0.23, "percent_on_the_guest": 1}, "lowest_empty_orbital": {"eV": 2.2, "percent_on_the_guest": 11}}}}}, "structure": {"host": {"relaxed_in": "r²SCAN", "relaxed_by": "our DFT code", "cell": {"a": 5.668}, "sites": [["Ga", "4a", 0, 0, 0], ["As", "4c", 0.25, 0.25, 0.25]], "starting_structure": "a measured one from the Crystallography Open Database"}, "defect_in_r²SCAN": {"supercell_vectors_Å": [[-8.502, 0.0, 8.502], [0.0, 8.502, 8.502], [-8.502, 8.502, 0.0]], "the_16_nearest_atoms_from_the_guest_by_charge_Å": {"+1": [["As", 1.51, 1.45, 1.52], ["As", -1.47, -1.53, 1.49], ["As", 1.48, -1.53, -1.48], ["As", -1.52, 1.47, -1.52], ["Ga", 2.87, 2.82, -0.02], ["Ga", -0.02, 2.82, 2.87], ["Ga", -2.87, 2.83, 0.02], ["Ga", 0.02, 2.83, -2.87], ["Ga", -2.85, -0.02, 2.86], ["Ga", 2.86, -0.02, -2.86], ["Ga", -2.87, -0.08, -2.87], ["Ga", 2.87, -0.08, 2.87], ["Ga", -2.85, -2.9, -0.03], ["Ga", -0.03, -2.9, -2.85], ["Ga", 2.86, -2.9, 0.04], ["Ga", 0.04, -2.9, 2.86]]}}}, "notes": {"on all the methods": ["Charges from +1 to −1 were calculated, in a supercell of 54 atoms whose images lie 12.0 Å apart. There, at one mean-value k-point, away from Γ, VASP relaxed 21 defect structures with PBEsol, and then, with r²SCAN, the best at each charge that the defect held. A relaxation stops, often at its first step in the second functional, once it is predicted to gain under 4 meV more in the first or 8 meV in the second (16 after its first step), and that gain is counted. One that runs out of steps may have up to 50 meV left. The size correction (after Kumagai and Oba) uses a static permittivity of 13.6. Of the structures in PBEsol, 8 began from random distortions, at charges of +1 and 0. Where PBEsol left other forms near the best there, the lowest few were relaxed in r²SCAN too. Last, two in PBEsol began from the best structure of a nearby charge. That stage found no clearly lower state that is counted.", "Only the nearest neighbours are listed, so longer bonds may be left out.", "Every value leaves out spin–orbit coupling, which in r²SCAN narrows the host's gap by 0.11 eV (11%).", "The host was relaxed with its symmetry kept. On a coarser k-mesh that both codes took, VASP's gap with the supercell's PAW files differs from our DFT code's in HSE06 by −0.016 eV (−1.2%), and in DD-RSH-CAM by −0.075 eV (−4.7%). The conduction-band bottom is set by our DFT code's gap, so depths below it from VASP's cells would change by as much against VASP's own.", "DD-RSH-CAM's share of exact exchange comes from the electronic permittivity in r²SCAN, and wasn't made self-consistent. Fitted to the screening in the random-phase approximation on r²SCAN's bands, its inverse range is 1.20 Å⁻¹.", "The search can still miss a lower structure. In 91 settled defects of a random sample, twelve further random starting structures at each charge that they held lowered the least energy at some Fermi level by over 0.1 eV in 11, in r²SCAN's first supercell. The median of those falls was 0.4 eV (17% of the gap), and the largest 1.9 eV. Counting unstable charges too, 27 of 424 states fell by over 0.1 eV. This record's values include no such further random structures.", "To scale any error here, 0.1 eV is 7.4% of this crystal's gap in HSE06. The tests and other runs of ours that the methods' notes cite mostly used earlier builds of the programs."], "on r²SCAN": ["Aligned by the mean electrostatic potential, HSE06's valence-band top lies 0.17 eV below r²SCAN's, and its conduction-band bottom 0.25 eV above r²SCAN's, whose gap is 0.93 eV with the supercell's settings. Unless it is said below, a deep level stays put while those edges move, so its depth changes by that edge's shift.", "With r²SCAN, VASP also relaxed the states that are stable or nearly so in a larger supercell, of 128 atoms whose images lie 16.0 Å apart, and corrected them likewise. That changed their energies by −0.01 eV at +1. In that cell they and the perfect crystal were last relaxed with four k-points in place of one, which by itself changed their energies by up to 0.01 eV. The results include those changes, while the structures are the first cell's. Any other charge takes the change of the nearest one that was repeated. Counting from the valence-band top, the first cell alone gave (+1/0) shallow, under 0.01 eV from the conduction-band bottom by a hydrogen-like model.", "The level (+1/0) is shallow: no deeper state of its electron was found by a search that began in PBEsol, and a hydrogen-like model with a calculated band mass of 0.072 free-electron masses binds it by under 0.01 eV. No negative state was found to be stable in the gap (though the crossing (+1/−1) lies only 0.39 eV inside the conduction band).", "At a charge of +1, it has 4 As at 2.59 Å, where Ga had 4 As at 2.45 Å.", "At a charge of −1 it or the atoms near it can rearrange, but the best such structure that was found misses being stable by 0.78 eV where it comes nearest: it has 3 As at 2.61 Å and 2 Ga at 3.15 Å, where Ga had 4 As at 2.45 Å (of which 1 As is now 3.30 Å away), and lies 1.2 Å off the site.", "With the Fermi level less than 0.40 eV above the valence-band top its energy is below zero, so it would form until it had pushed the Fermi level back.", "The chemical potentials rest on energies at 0 K in r²SCAN, by our DFT code, of the elements, the host and any competing phases, each relaxed within its symmetry and searched for lower magnetic states in small cells. Those phases were picked from lists of known and predicted crystals by earlier calculations and learned potentials' estimates, so one may have been missed. Unmeasured cells that seem to be only the host with a little of the guest weren't counted.", "The formation energy depends only on the difference between the two chemical potentials, and other pairs may give the same."], "on HSE06": ["Our DFT code then relaxed the perfect cell and three of the defect's structures in HSE06, on the same lattice. The perfect cell's atoms hardly moved. The valence-band top is the perfect cell's highest level, moved by HSE06's step from its k-point to the true top, and the gap of 1.4 eV is HSE06's by our DFT code.", "At each structure's end our DFT code searched for a lower electronic state, with the net spin free. The atoms were held in that search, so it can miss a state that is lower only once they have moved. For the states that count it found none more than 0.03 eV lower.", "With r²SCAN, VASP also relaxed the states that are stable or nearly so in a larger supercell, of 128 atoms whose images lie 16.0 Å apart, and corrected them likewise. That changed their energies by −0.01 eV at +1. In that cell they and the perfect crystal were last relaxed with four k-points in place of one, which by itself changed their energies by up to 0.01 eV. HSE06 wasn't run in that cell, and its energies at those charges are given the same changes. Any other charge takes the change of the nearest one that was repeated.", "As the Fermi level rises through the gap, the defect's charge goes from +1 to 0. (+1/0) is shallow: no deeper state of its electron was found, and a hydrogen-like model with a calculated band mass of 0.072 free-electron masses binds it by under 0.01 eV. No negative state was found to be stable in the gap (though the crossing (+1/−1) lies only 0.45 eV inside the conduction band).", "Counting from the valence-band top, the study from r²SCAN's energies, in the same gap, has (+1/0) shallow, under 0.01 eV from the conduction-band bottom by a hydrogen-like model.", "At a charge of +1, it has 4 As at 2.58 Å, where Ga had 4 As at 2.45 Å.", "The defect's own relaxation in HSE06 gained 0.00 eV at +1, 0.02 eV at 0 and 0.00 eV at −1.", "A shallow level's depth isn't the hybrid's own, since the model takes the mass and permittivity that the study in r²SCAN used."], "on DD-RSH-CAM": ["Our DFT code then relaxed the perfect cell and three of the defect's structures in DD-RSH-CAM, on the same lattice. The perfect cell's atoms hardly moved. The valence-band top is the perfect cell's highest level, moved by DD-RSH-CAM's step from its k-point to the true top, and the gap of 1.6 eV is DD-RSH-CAM's by our DFT code. DD-RSH-CAM's share of exact exchange falls from 100% at short range to 9% at long range, which is the inverse of the crystal's electronic permittivity, and is half way between at 0.4 Å.", "At each structure's end our DFT code searched for a lower electronic state, with the net spin free. The atoms were held in that search, so it can miss a state that is lower only once they have moved. For the states that count it found none more than 0.03 eV lower.", "With r²SCAN, VASP also relaxed the states that are stable or nearly so in a larger supercell, of 128 atoms whose images lie 16.0 Å apart, and corrected them likewise. That changed their energies by −0.01 eV at +1. In that cell they and the perfect crystal were last relaxed with four k-points in place of one, which by itself changed their energies by up to 0.01 eV. DD-RSH-CAM wasn't run in that cell, and its energies at those charges are given the same changes. Any other charge takes the change of the nearest one that was repeated.", "As the Fermi level rises through the gap, the defect's charge goes from +1 to 0. (+1/0) is shallow: no deeper state of its electron was found, and a hydrogen-like model with a calculated band mass of 0.072 free-electron masses binds it by under 0.01 eV. No negative state was found to be stable in the gap (though the crossing (+1/−1) lies only 0.23 eV inside the conduction band).", "Counting from the valence-band top, the study from r²SCAN's energies, in HSE06's gap of 1.4 eV, has (+1/0) shallow, under 0.01 eV from the conduction-band bottom by a hydrogen-like model.", "At a charge of +1, it has 4 As at 2.58 Å, where Ga had 4 As at 2.45 Å.", "At a charge of −1 it can rearrange, but the best such structure that was found misses being stable by 0.46 eV where it comes nearest: it has 3 As at 2.60 Å and 2 Ga at 3.14 Å, where Ga had 4 As at 2.45 Å (of which 1 As is now 3.23 Å away), and lies 1.3 Å off the site.", "The defect's own relaxation in DD-RSH-CAM gained 0.00 eV at +1, 0.02 eV at 0 and 0.01 eV at −1.", "A shallow level's depth isn't the hybrid's own, since the model takes the mass and permittivity that the study in r²SCAN used."]}, "run_times": ["HSE06 single point, with a search for lower states, in our DFT code (54 atoms): 153 s on 8 vCPUs (AMD EPYC).", "HSE06 relaxation, with a search for lower states, in our DFT code (54 atoms): 97 s on 8 vCPUs (AMD EPYC).", "HSE06 band edges of the host in our DFT code (2 atoms): 4 s on 16 vCPUs (AMD EPYC).", "HSE06 relaxation, with a search for lower states, in our DFT code, 3 runs (54 atoms): 11 to 26 s each on one H200.", "DD-RSH-CAM single point, with a search for lower states, in our DFT code (54 atoms): 197 s on 8 vCPUs (AMD EPYC).", "DD-RSH-CAM relaxation, with a search for lower states, in our DFT code (54 atoms): 93 s on 8 vCPUs (AMD EPYC).", "DD-RSH-CAM band edges of the host in our DFT code (2 atoms): 6 s on 16 vCPUs (AMD EPYC).", "DD-RSH-CAM relaxation, with a search for lower states, in our DFT code, 3 runs (54 atoms): 18 to 34 s each on one H200.", "HSE06 single point of a reference in our DFT code, 2 runs (2 to 4 atoms): 12 to 23 s each on 8 vCPUs (AMD EPYC).", "r²SCAN single point, with a search for lower states, in our DFT code, 2 runs (54 atoms): 32 to 85 s each on 8 vCPUs (AMD EPYC, Intel Xeon).", "r²SCAN single point of a reference in our DFT code, 2 runs (2 to 4 atoms): 3 to 4 s each on 8 vCPUs (AMD EPYC)."]}